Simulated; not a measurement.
{"formula": "KNa3Al4Si4O16", "space_group": "P6_3", "property": "elastic stiffness", "method": {"name": "r²SCAN, from the stresses under small strains with the atoms relaxed, at 0 K", "program": "dft", "known_error": "In our tests of r²SCAN on semiconductors and insulators without moments, the bulk modulus was typically 6% from the measured one (167 crystals), and the shear modulus 4%, mostly too high (57)."}, "notes": ["The remaining notes are on the crystal's structure and ground state.", "The gap in r²SCAN is typically 20 to 30% too narrow, by our tests."], "caution": "Some of these results are doubtful; see the notes after them.", "values": {"bulk_modulus_GPa": null, "shear_modulus_GPa": null, "young_modulus_GPa": null, "poisson_ratio": null, "elastically_stable": null, "elastic_constants_GPa": null, "density_g_per_cm3": 2.69}, "measured": ["Measured: density 2.679 g/cm³ (nepheline, from cell volume).", "Measured: density 2.6 g/cm³ (nepheline).", "Measured: density 2.679 g/cm³ (nepheline, X-ray)."], "structure": {"cell": {"a": 9.956, "c": 8.391}, "sites": [["K", "2a", 0, 0, 0.0027], ["Na", "6c", 0.0046, 0.4472, 0.4961], ["Al", "2b", "1/3", "2/3", 0.2979], ["Al", "6c", 0.0881, 0.3313, 0.8092], ["Si", "2b", "1/3", "2/3", 0.6951], ["Si", "6c", 0.0888, 0.3322, 0.1806], ["O", "2b", "1/3", "2/3", 0.5034], ["O", "6c", 0.0149, 0.309, 0.0029], ["O", "6c", 0.0443, 0.7794, 0.8066], ["O", "6c", 0.0617, 0.7772, 0.1752], ["O", "6c", 0.1575, 0.5112, 0.2335], ["O", "6c", 0.1687, 0.5256, 0.7578]], "relaxed_in": "r²SCAN", "starting_structure": "a calculated one from the Materials Project"}, "ground_state": {"method": "r²SCAN", "program": "dft", "energy_above_hull_meV_per_atom": 0, "magnetic_order": "none"}, "notes_on_the_results": {"notes": ["A strain of about 1% moves atoms by up to 0.61 Å, too far for the stresses to be taken as linear in it, so there are no reliable elastic constants. The crystal is very soft along that motion, or unstable. Atoms of the site O1, counting that element's sites in the structure's order, move furthest, one of them roughly along b, under the strain ε₁ = +1%, ε₄ = +1.5% (x along a and y in the plane of a and b).", "A linear fit to the stresses all the same gives, in GPa, C₁₁ = 17.0, C₁₂ = 107, C₁₃ = 14.3, C₃₃ = 139, C₄₄ = 41.3 (atoms relaxed under strains of about 1%, x along a and y in the plane of a and b). By those the crystal would be mechanically unstable, but such a fit can't show that it is. These numbers may be far off, and don't count as results."]}, "run_times": {"this_property": ["r²SCAN relaxation in a fixed cell for the elastic constants, 4 runs (56 atoms, 36 k-points): from 39 s (5 steps) to 3.1 min (8 steps) on 16 vCPUs (AMD EPYC), summing to 7.1 min."]}}